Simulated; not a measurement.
{"title": "Ligand exchange on a hydrogen-ended face, on Si(100)-(2×1), with one H on each dimer atom: AlH₃(NMe₃) binds at Si–H and loses H as H₂", "sort": "ligand exchange on a hydrogen-ended face", "process": "Steps of this sort occur in a precursor's half-cycle of atomic layer deposition. These molecules and this surface are one of many combinations that were calculated for comparison, and need not be a working process.", "equation": "Si–H* + AlH₃(NMe₃) → Si–AlH₂(NMe₃)* + H₂", "notation": "A star marks what is bound to the surface. NMe₃ is trimethylamine.", "surface": "Si(100)-(2×1), with one H on each dimer atom", "molecules": ["AlH₃(NMe₃), trihydrido(trimethylamine)aluminium", "H₂, hydrogen"], "series": [{"series": "on several surfaces: AlH₃(NMe₃) binds at X–H and loses H as H₂", "what_changes": "the surface", "here": "Si(100)-(2×1), with one H on each dimer atom"}, {"series": "on Si(100)-(2×1), with one H on each dimer atom: a precursor of Al binds at Si–H and loses H as H₂", "what_changes": "the rest of the precursor", "here": "AlH₃(NMe₃)"}], "method": {"slab": "The slab was cut from the bulk crystal, with 7 atomic layers and an H-capped back. The lowest 2 layers and their H are held. The cell has r²SCAN+rVV10's own lattice constants. This is the flat monohydride, whereas a wafer that was last cleaned in HF is rougher and richer in H. For this record DFT relaxed all but the 32 held atoms of the slab's 80 (Si₅₆H₂₄), in a periodic cell of 10.87 by 10.87 Å at 90° (1.18 nm²) that is 27.5 Å high. Any DFT that went into making the slab beforehand, as for its lattice constants, was done in our DFT code, another plane-wave PAW code.", "dft": "Plane-wave PAW DFT in VASP 6.6.1, with a cutoff of 500 eV, a 2×2 mesh of k-points shifted from Γ by 0.5 and 0.5 of a step, Gaussian smearing of 0.01 eV and a dipole correction. Each gas is one molecule in a box, at the same cutoff. The PAW datasets are VASP's Al, C_GW_new, H_GW, N_GW_new and Si, whose projectors are applied in real space on slabs. Structures were converged on r²SCAN+rVV10's own forces, to 0.03 eV/Å unless a doubt says otherwise, by our optimiser, in which a learned potential only chooses the next point. Each energy is then a single point from a fresh start, with its total moment held at a whole number. Where a closed shell on a slab had orbitals that polarise easily, or a narrow gap, a start with opposed moments was tried too, and a triplet if that won, if the gap was narrow or, in r²SCAN+rVV10, if one atom had filled and empty levels close together. A molecule with a small gap was tried at other total moments. Other methods began from r²SCAN+rVV10's moments, and on a slab kept an open shell's total. The lowest state is given, and that search can miss a lower one. The values in HSE06-D3(BJ), rev-vdW-DF2 and RPBE are such single points on r²SCAN+rVV10's structures, and not those methods' own minima or saddles. RPBE has no dispersion term, so can put a state that dispersion binds, as it does a large adsorbed molecule, far too high. Short launches in RPBE start each run, seed its spins, and print the charges of r²SCAN+rVV10's orbitals, which they then hold still. Their energies and forces, of which VASP can warn, aren't used.", "search": "Paths were searched with the potential PET-MAD (PET-MAD-S 1.6, learned from r²SCAN without spin), with D3(BJ) added. From 2 choices of reacting atoms it relaxed 224 poses with the bonds half made, tried to climb from 32 of them to saddles, and drove the bonds from 20 other starts, and found 52 paths, repeats included. A second learned potential made 159 further searches for saddles and relaxed 200 poses of the adsorbed gas. 6 of the lowest paths were then tried in DFT. The record gives one that runs downhill from the gas if there is one, and otherwise the lowest, preferring those without side reactions. Each saddle has a negative curvature in DFT, and was followed down on both sides. A lower path, or another reaction altogether, may exist. Any barrier between the gas and the path's start wasn't searched for in DFT.", "clusters": "A value “on a cluster” is the slab's in HSE06-D3(BJ), plus the named method's less HSE06-D3(BJ)'s on C3H22AlNSi4, which is cut from each structure around the reacting atoms, with H on its 8 cut bonds. A gas is its own cluster. Those runs are PySCF's, all-electron and scalar-relativistic (X2C), with density fitting and no counterpoise correction. The functionals are in x2c-TZVPPall with added diffuse functions, and the VV10 and rVV10 terms are evaluated on densities that were converged without them. CCSD(T) is on restricted Hartree–Fock orbitals in x2c-TZVPPall, with a frozen core, and without the empty natural orbitals that MP2 and HSE06 hardly fill. MP2 adds those orbitals and the step to x2c-QZVPPall with diffuse functions, without extrapolating. Whatever the cluster leaves out, such as most of a molecule's binding by dispersion, stays the hybrid's. As a test of the cut, the change from r²SCAN+rVV10 to HSE06-D3(BJ) in the barrier differs by 0.02 eV between cluster and slab, or 2% of that value. In six other cases, ωB97M-V's values on a cluster lay a mean 0.07 eV (6%) from its values on the whole slab in our DFT code, mostly binding more, and 0.19 eV (25%) for one adsorption.", "zero_point_terms": "They are harmonic, from the vibrations of 11 atoms at and around the reacting bonds, with all the others held. Each is for r²SCAN+rVV10's own states, and needn't suit a method whose value is between others. None is given for a value whose free molecule isn't wholly among those atoms. DFT's are from central differences of 0.03 Å, which soften the turning of an X–H, so that a free H₂'s or HF's reads up to about 200i cm⁻¹. "}, "known_errors": ["This sort of step hasn't been checked against measurements. Where 17 of our saddles' energies from the gas were set against experiments, mostly for small molecules on silicon and metals, r²SCAN+rVV10 was off by 0.38 eV on average (70% of their mean size), and too low in 16. On the same structures the error was 0.30 eV (55%) in rev-vdW-DF2, 0.28 eV (51%) in RPBE. These checks, and any counts of repeated searches, are from calculations in our DFT code, another code. On our DFT code's structures for 81 cases, VASP's barriers and energies differed from that code's by a mean 0.016 eV in r²SCAN+rVV10 (1.4% of their mean size), by 0.009 eV or less in HSE06-D3(BJ) and RPBE (under 1%), and by 0.031 eV in rev-vdW-DF2 (3%). In the 38 quickest of 64 cases that were repeated whole, r²SCAN+rVV10's values differed by a median 0.013 eV (1%). But three of those searches ended with another path or site, and had values up to fourfold, or 1.5 eV, apart.", "In 97 random steps of this kind, searched with one potential, a second search with twice the tries found a path more than 0.1 eV lower, or one with no barrier, in 16, where barriers averaged 0.9 eV. Three slower ones hadn't ended, and neither search can find a mechanism that wasn't among its routes.", "In our DFT code, a finer k-mesh moved barriers and reaction energies by under 0.01 eV on average (under 1%), and by 0.17 eV at most.", "Energies are electronic ones, extrapolated to no smearing, with no zero-point, thermal or entropy terms and no spin–orbit coupling. They hold for this slab and coverage, and the slab's size wasn't varied for this case."], "doubts": ["Some of these results are doubtful; see the notes after them."], "reacting_bonds": {"site_and_mechanism": "at a SiH bonded to three Si, with that group's own hydrogen", "bonds_to_form": ["H79–H82", "Al81–Si55"], "bonds_to_break": ["Si55–H79", "Al81–H82"]}, "outcome": "One saddle was found on the path.", "values": [{"quantity": "barrier", "definition": "The energy of the saddle less that of the path's start.", "eV": {"r²SCAN+rVV10": 1.16, "CCSD(T) on a cluster": 1.5, "HSE06-D3(BJ)": 1.19, "rev-vdW-DF2": 1.13, "RPBE": 1.11, "ωB97M-V on a cluster": 1.5}, "agreement": "The slab's 3 methods with dispersion span 0.06 eV, or 5% of r²SCAN+rVV10's value.", "zero_point_term_to_add_eV": {"r²SCAN+rVV10": -0.02}}, {"quantity": "saddle's energy from the gas", "definition": "The energy of the saddle less that of the reactants apart. It's negative where the saddle lies below the gas's level.", "eV": {"r²SCAN+rVV10": 0.73, "CCSD(T) on a cluster": 1.01, "HSE06-D3(BJ)": 0.65, "rev-vdW-DF2": 0.68, "RPBE": 1.37, "ωB97M-V on a cluster": 0.98}, "agreement": "The slab's 3 methods with dispersion agree on the sign, and span 0.08 eV, or 11% of r²SCAN+rVV10's value. RPBE, without dispersion, has the same sign as r²SCAN+rVV10."}, {"quantity": "reverse barrier", "definition": "The energy of the saddle less that of the path's end.", "eV": {"r²SCAN+rVV10": 1.23, "CCSD(T) on a cluster": 1.52, "HSE06-D3(BJ)": 1.29, "rev-vdW-DF2": 1.24, "RPBE": 1.16, "ωB97M-V on a cluster": 1.44}, "agreement": "The slab's 3 methods with dispersion span 0.06 eV, or 5% of r²SCAN+rVV10's value.", "zero_point_term_to_add_eV": {"r²SCAN+rVV10": 0.02}}, {"quantity": "largest rise", "definition": "Each method's own largest rise from one state to a later one, between the reactants and the products, among the states that it calculated. In r²SCAN+rVV10 it's from the path's start to the saddle.", "eV": {"r²SCAN+rVV10": 1.16, "CCSD(T) on a cluster": 1.5, "HSE06-D3(BJ)": 1.19, "rev-vdW-DF2": 1.13, "RPBE": 1.37, "ωB97M-V on a cluster": 1.5}, "agreement": "The slab's 3 methods with dispersion span 0.06 eV, or 5% of r²SCAN+rVV10's value.", "zero_point_term_to_add_eV": {"r²SCAN+rVV10": -0.02}}, {"quantity": "adsorption energy", "definition": "The energy of the path's start less that of the reactants apart. It's negative where the gas binds, before it reacts. Only places near the reacting sites were searched.", "eV": {"r²SCAN+rVV10": -0.42, "CCSD(T) on a cluster": -0.49, "HSE06-D3(BJ)": -0.55, "rev-vdW-DF2": -0.45, "RPBE": 0.27, "ωB97M-V on a cluster": -0.53}, "agreement": "The slab's 3 methods with dispersion agree on the sign, and span 0.13 eV, or 31% of r²SCAN+rVV10's value. RPBE, without dispersion, has the opposite sign to r²SCAN+rVV10."}, {"quantity": "reaction energy", "definition": "The energy of the products apart less that of the reactants apart. It's negative where the step releases energy. The surface after was relaxed from this path's end, and may not be in its lowest form.", "eV": {"r²SCAN+rVV10": -0.58, "CCSD(T) on a cluster": -0.59, "HSE06-D3(BJ)": -0.71, "rev-vdW-DF2": -0.65, "RPBE": -0.01, "ωB97M-V on a cluster": -0.53}, "agreement": "The slab's 3 methods with dispersion agree on the sign, and span 0.13 eV, or 22% of r²SCAN+rVV10's value."}, {"quantity": "reaction energy before anything leaves", "definition": "The energy of the path's end less that of the reactants apart.", "eV": {"r²SCAN+rVV10": -0.49, "CCSD(T) on a cluster": -0.51, "HSE06-D3(BJ)": -0.64, "rev-vdW-DF2": -0.55, "RPBE": 0.21, "ωB97M-V on a cluster": -0.47}, "agreement": "The slab's 3 methods with dispersion agree on the sign, and span 0.15 eV, or 31% of r²SCAN+rVV10's value. RPBE, without dispersion, has the opposite sign to r²SCAN+rVV10."}, {"quantity": "desorption energy of what leaves", "definition": "The energy of the products apart less that of the path's end. It includes the surface's relaxation afterwards, and no barrier to it was searched for.", "eV": {"r²SCAN+rVV10": -0.09, "CCSD(T) on a cluster": -0.08, "HSE06-D3(BJ)": -0.06, "rev-vdW-DF2": -0.1, "RPBE": -0.22, "ωB97M-V on a cluster": -0.06}, "agreement": "The slab's 3 methods with dispersion agree on the sign, and span 0.04 eV. RPBE, without dispersion, has the same sign as r²SCAN+rVV10.", "zero_point_term_to_add_eV": {"r²SCAN+rVV10": -0.08}}], "rate_constants": {"about": "log₁₀ of rates in s⁻¹ over one saddle at one site, by harmonic transition-state theory. Each takes its method's energies, and r²SCAN+rVV10's quantum vibrations of the atoms that the zero-point terms cover, with those under 50 cm⁻¹ raised to that. The spread is that of the methods with dispersion. It isn't the whole error, since tunnelling, other paths, anharmonic motion and the other atoms' entropy are left out. None is given where a barrier is too low for the theory, or from a molecule that the method binds by under 3kT. They haven't been checked against measurements, and aren't rates of growth or etching.", "tables": [{"of": "From the path's start over the saddle. The molecule can desorb instead, so this doesn't rank gases by how readily they react.", "rates": [{"celsius": 100, "log10_per_second": {"r²SCAN+rVV10": -2.6, "CCSD(T) on a cluster": -7.3, "HSE06-D3(BJ)": -3.1, "rev-vdW-DF2": -2.3, "RPBE": null, "ωB97M-V on a cluster": -7.3}, "spread_in_decades": 5.0}, {"celsius": 200, "log10_per_second": {"r²SCAN+rVV10": 0.6, "CCSD(T) on a cluster": -3.0, "HSE06-D3(BJ)": 0.2, "rev-vdW-DF2": 0.9, "RPBE": null, "ωB97M-V on a cluster": -3.0}, "spread_in_decades": 3.9}, {"celsius": 300, "log10_per_second": {"r²SCAN+rVV10": 2.8, "CCSD(T) on a cluster": -0.2, "HSE06-D3(BJ)": 2.4, "rev-vdW-DF2": 3.0, "RPBE": null, "ωB97M-V on a cluster": -0.3}, "spread_in_decades": 3.3}, {"celsius": 400, "log10_per_second": {"r²SCAN+rVV10": 4.3, "CCSD(T) on a cluster": 1.7, "HSE06-D3(BJ)": 4.0, "rev-vdW-DF2": 4.5, "RPBE": null, "ωB97M-V on a cluster": 1.7}, "spread_in_decades": 2.8}]}]}, "notes": ["A separate search over sites and conformers found no product of this equation alone that lies more than 0.05 eV below this path's.", "HSE06-D3(BJ)'s exact exchange is on VASP's coarser grid (PRECFOCK = Fast). "], "states": {"about": "All of these are r²SCAN+rVV10's, unless a key names another method. An atom's number is its place in the cell, and a bonded neighbour is any atom within about 1.3 times the sum of the covalent radii, which at a saddle can be a mere contact. Energies count from the surface before the step, with any arriving gas far away. An imaginary wavenumber is from DFT's curvature along a direction that the optimiser's model gave, so its size is roughly a lower limit. Stiff vibrations are the harmonic ones above 1300 cm⁻¹, of the atoms around the reacting bonds alone. A slab's gap and edges are those of the whole thin slab at its k-points, surface states and underside included, so they aren't the material's own. Those points omit Γ, so they can overstate even the slab's gap, and serve only to compare states. Where a molecule has no bound empty level, its LUMO is a state of its box. The dipole is the whole cell's, and is positive where its positive end is on top. Bader's charges are left out where their basins were doubtful, and on a slab with covalent bonds between like atoms, where their signs can mislead. Hirshfeld's are on another scale, and are usually several times smaller. ", "in_order": [{"state": "the surface before the step", "is": "a minimum", "lengths_Å": {"Si55–H79": 1.49}, "stiff_vibrations_per_cm": [2153, 2159], "bonded_neighbours_Å": {"Si55": "H79 1.49, Si47 2.35, Si42 2.36, Si54 2.41", "H79": "Si55 1.49"}, "hirshfeld_charges_e": {"Si55": 0.07, "H79": -0.07}, "gap_eV": {"r²SCAN+rVV10": 1.69, "HSE06-D3(BJ)": 2.12}, "band_edges_from_the_vacuum_eV": {"r²SCAN+rVV10": {"highest_filled": -5.25, "lowest_empty": -3.56}, "HSE06-D3(BJ)": {"highest_filled": -5.5, "lowest_empty": -3.38}}, "dipole_e_Å": 0.04}, {"state": "the arriving gas", "is": "a molecule of AlC₃H₁₂N", "lengths_Å": {"Al81–H82": 1.6}, "stiff_vibrations_per_cm": [1839, 1841, 1860], "bonded_neighbours_Å": {"Al81": "H82 1.60, H83 1.60, H84 1.60, N86 2.04", "H82": "Al81 1.60"}, "hirshfeld_charges_e": {"Al81": 0.28, "H82": -0.2}, "homo_lumo_gap_eV": {"r²SCAN+rVV10": 6.02, "HSE06-D3(BJ)": 6.27}}, {"state": "the path's start", "is": "a minimum", "energy_eV": -0.42, "lengths_Å": {"H79–H82": 2.6, "Al81–Si55": 3.58, "Si55–H79": 1.5, "Al81–H82": 1.6}, "stiff_vibrations_per_cm": [1788, 1829, 1844, 2129, 2149], "bonded_neighbours_Å": {"Si55": "H79 1.50, Si42 2.35, Si47 2.35, Si54 2.40", "H79": "Si55 1.50", "Al81": "H82 1.60, H83 1.60, H84 1.61, N86 2.04", "H82": "Al81 1.60"}, "hirshfeld_charges_e": {"Si55": 0.09, "H79": -0.07, "Al81": 0.26, "H82": -0.19}, "gap_eV": {"r²SCAN+rVV10": 1.69, "HSE06-D3(BJ)": 2.12}, "dipole_e_Å": 0.59}, {"state": "the saddle", "is": "a saddle", "energy_eV": 0.73, "lengths_Å": {"H79–H82": 0.95, "Al81–Si55": 2.71, "Si55–H79": 2.05, "Al81–H82": 1.8}, "angles_deg": {"Si55–H79–H82": 166, "Al81–H82–H79": 72, "H79–Si55–Al81": 41, "H82–Al81–Si55": 80}, "imaginary_wavenumber_per_cm": 660, "stiff_vibrations_per_cm": [1621, 1837, 1883, 1898, 2133], "bonded_neighbours_Å": {"Si55": "Si42 2.36, Si47 2.37, Si54 2.41, Al81 2.71", "H79": "H82 0.95, Al81 1.76", "Al81": "H83 1.59, H84 1.59, H79 1.76, H82 1.80, N86 2.11, Si55 2.71", "H82": "H79 0.95, Al81 1.80"}, "hirshfeld_charges_e": {"Si55": -0.02, "H79": -0.01, "Al81": 0.29, "H82": -0.04}, "gap_eV": {"r²SCAN+rVV10": 1.69, "HSE06-D3(BJ)": 2.12}, "dipole_e_Å": 1.0}, {"state": "the path's end", "is": "a minimum", "energy_eV": -0.49, "lengths_Å": {"H79–H82": 0.75, "Al81–Si55": 2.47, "Si55–H79": 3.24, "Al81–H82": 3.87}, "stiff_vibrations_per_cm": [1836, 1850, 2132, 4312], "bonded_neighbours_Å": {"Si55": "Si42 2.37, Si47 2.38, Si54 2.42, Al81 2.47", "H79": "H82 0.75", "Al81": "H84 1.60, H83 1.60, N86 2.04, Si55 2.47", "H82": "H79 0.75"}, "hirshfeld_charges_e": {"Si55": -0.05, "H79": -0.02, "Al81": 0.25, "H82": -0.01}, "gap_eV": {"r²SCAN+rVV10": 1.7, "HSE06-D3(BJ)": 2.12}, "dipole_e_Å": 0.82}, {"state": "the surface after the step", "is": "a minimum", "lengths_Å": {"Al81–Si55": 2.47}, "stiff_vibrations_per_cm": [1841, 1848, 2133], "bonded_neighbours_Å": {"Si55": "Si47 2.36, Si42 2.37, Si54 2.41, Al81 2.47", "Al81": "H84 1.60, H83 1.60, N86 2.03, Si55 2.47"}, "hirshfeld_charges_e": {"Si55": -0.06, "Al81": 0.24}, "gap_eV": {"r²SCAN+rVV10": 1.7, "HSE06-D3(BJ)": 2.12}, "band_edges_from_the_vacuum_eV": {"r²SCAN+rVV10": {"highest_filled": -4.26, "lowest_empty": -2.57}, "HSE06-D3(BJ)": {"highest_filled": -4.53, "lowest_empty": -2.4}}, "dipole_e_Å": 0.69}, {"state": "the leaving gas", "is": "a molecule of H₂", "lengths_Å": {"H79–H82": 0.74}, "stiff_vibrations_per_cm": [4381], "bonded_neighbours_Å": {"H79": "H82 0.74", "H82": "H79 0.74"}, "hirshfeld_charges_e": {"H79": 0.0, "H82": 0.0}, "homo_lumo_gap_eV": {"r²SCAN+rVV10": 10.86, "HSE06-D3(BJ)": 11.46}}]}, "structures": {"about": "Positions in Å of the reacting groups and the atoms that hold them, with the vacuum along +z. The slab is periodic in its plane, so two bonded atoms may be printed a cell apart. The minima and saddles are r²SCAN+rVV10's.", "the path's start": "Si42 6.87 9.43 13.70; Si47 9.59 12.16 13.75; Si54 10.37 8.65 14.93; Si55 8.66 10.34 14.92; H79 8.23 10.63 16.32; Al81 8.19 12.59 17.67; H82 6.84 11.86 18.14; H83 9.59 11.93 18.08; H84 8.14 13.39 16.27; C85 9.39 15.01 18.68; N86 8.21 14.17 18.96; C87 8.27 13.67 20.34; C88 6.97 14.96 18.78; H89 10.29 14.40 18.82; H90 9.35 15.34 17.64; H91 9.42 15.88 19.34; H92 9.17 13.07 20.46; H93 8.29 14.50 21.06; H94 7.40 13.04 20.54; H95 6.97 15.84 19.45; H96 6.92 15.30 17.74; H97 6.11 14.33 18.99", "the saddle": "Si42 6.90 9.46 13.73; Si47 9.58 12.12 13.71; Si54 10.33 8.69 14.95; Si55 8.63 10.40 15.03; H79 7.57 10.63 16.78; Al81 8.56 12.03 17.18; H82 7.20 10.93 17.60; H83 9.90 11.41 17.76; H84 8.06 13.23 16.26; C85 9.20 14.16 18.98; N86 8.16 13.12 18.95; C87 8.25 12.27 20.14; C88 6.83 13.76 18.89; H89 10.18 13.68 19.02; H90 9.13 14.77 18.08; H91 9.08 14.80 19.87; H92 9.23 11.78 20.15; H93 8.12 12.86 21.05; H94 7.48 11.50 20.10; H95 6.65 14.36 19.79; H96 6.78 14.40 18.01; H97 6.06 12.99 18.80", "the path's end": "Si42 6.89 9.45 13.75; Si47 9.57 12.11 13.74; Si54 10.36 8.67 14.92; Si55 8.64 10.36 15.05; H79 5.70 11.08 16.19; Al81 8.66 11.22 17.37; H82 4.97 10.94 16.25; H83 10.19 11.27 17.84; H84 7.71 12.46 17.72; C85 8.45 10.31 20.06; N86 7.97 9.85 18.73; C87 8.52 8.51 18.45; C88 6.49 9.79 18.74; H89 9.53 10.34 20.06; H90 8.06 11.31 20.25; H91 8.09 9.62 20.83; H92 9.61 8.56 18.41; H93 8.21 7.80 19.22; H94 8.15 8.16 17.48; H95 6.16 9.10 19.53; H96 6.09 10.79 18.92; H97 6.14 9.43 17.78"}, "notes_on_the_results": {"doubts": ["The products apart lie below the path's end, so the surface or the molecule has rearranged, and the desorption energy is no plain binding energy."]}, "run_times": ["search for the step's paths with the learned potential PET-MAD and D3(BJ) (97 atoms): 2,664 s on 16 vCPUs (AMD EPYC).", "first guesses at the step's saddles with the learned potential PET-MAD and D3(BJ) (97 atoms): 302 s on 16 vCPUs (AMD EPYC).", "searches for saddles and their ends with a learned potential, and not DFT, 3 runs (97 atoms): 28 to 126 s each on one shared H100.", "relaxations with a learned potential, and not DFT, 2 runs (95 to 97 atoms): 11 to 34 s each on one shared H100.", "checks of the proposed structures with the learned potential PET-MAD and D3(BJ), 2 runs (97 atoms): 31 to 85 s each on 8 vCPUs (AMD EPYC).", "search for the lowest product with the learned potential PET-MAD and D3(BJ) (97 atoms): 238 s on 16 vCPUs (Intel Xeon).", "single points of a molecule or a capped cluster in HSE06-D3(BJ), ωB97M-V, r²SCAN+rVV10, in a triple-zeta basis, in PySCF, 7 runs (2 to 31 atoms): 5 to 286 s each on 8 vCPUs (AMD EPYC, Intel Xeon).", "CCSD(T) of a molecule or a capped cluster in a triple-zeta basis, with MP2 in a quadruple-zeta one, in PySCF, 3 runs (2 to 17 atoms): 4 to 91 s each on 8 vCPUs (AMD EPYC, Intel Xeon).", "CCSD(T) of a molecule or a capped cluster in a triple-zeta basis, with MP2 in a quadruple-zeta one, in PySCF, 4 runs (29 to 31 atoms): 1,124 to 1,384 s each on 16 vCPUs (AMD EPYC, Intel Xeon)."]}